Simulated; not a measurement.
{"formula": "Rb2O2", "space_group": "Immm", "property": "infrared spectrum", "method": {"name": "r²SCAN, from the harmonic vibrations at Γ and the Born charges", "program": "dft", "known_error": "In our tests of r²SCAN on 200 measured infrared and Raman lines of 41 crystals, half of the frequencies were within 1.6% and nine in ten within 7%, soft ones worst, but no intensity was compared with a measurement."}, "notes": ["Only a few kinds of bond are examined in naming a mode's motion, so it may also stretch others.", "The lines are at their harmonic, transverse frequencies. Stability away from Γ wasn't calculated. Intensities are areas, averaged over directions and for a mole of the formula as it's written. A relative one has the largest as 100, and is null where symmetry forbids the line. Brackets give the direction of the field that is absorbed. Only the main shares of the kinetic energy are given.", "The remaining notes are on the crystal's structure and ground state.", "The gap in r²SCAN is typically 20 to 30% too narrow, by our tests."], "caution": "Some of these results are doubtful; see the notes after them.", "values": {"infrared_active_lines": 3, "strongest_line_cm-1": 206, "its_intensity_km_per_mol": 218, "total_intensity_km_per_mol": 606, "highest_polar_longitudinal_frequency_cm-1": 302, "lines": [{"frequency_cm-1": 91, "symmetry": "B2g", "relative_intensity": null, "raman_active": true, "kinetic_energy": "Rb 100%"}, {"frequency_cm-1": 102, "symmetry": "B3g", "relative_intensity": null, "raman_active": true, "kinetic_energy": "Rb 95%"}, {"frequency_cm-1": 117, "symmetry": "Ag", "relative_intensity": null, "raman_active": true, "kinetic_energy": "Rb 100%"}, {"frequency_cm-1": 182, "symmetry": "B3g", "relative_intensity": null, "raman_active": true, "kinetic_energy": "O 95%", "motion": "turns O₂ groups"}, {"frequency_cm-1": 184, "symmetry": "B2u (∥ b)", "relative_intensity": 88, "raman_active": false, "kinetic_energy": "O 84%, Rb 16%", "motion": "shifts O₂ groups"}, {"frequency_cm-1": 195, "symmetry": "B1u (∥ c)", "relative_intensity": 89, "raman_active": false, "kinetic_energy": "O 84%, Rb 16%", "motion": "shifts O₂ groups"}, {"frequency_cm-1": 206, "symmetry": "B3u (∥ a)", "relative_intensity": 100, "raman_active": false, "kinetic_energy": "O 84%, Rb 16%", "motion": "shifts O₂ groups"}, {"frequency_cm-1": 275, "symmetry": "B1g", "relative_intensity": null, "raman_active": true, "kinetic_energy": "O 100%", "motion": "turns O₂ groups"}, {"frequency_cm-1": 828, "symmetry": "Ag", "relative_intensity": null, "raman_active": true, "kinetic_energy": "O 100%", "motion": "stretches O–O"}]}, "structure": {"cell": {"a": 4.178, "b": 5.993, "c": 7.061}, "sites": [["Rb", "4i", 0, 0, 0.2561], ["O", "4g", 0, 0.3744, 0]], "relaxed_in": "r²SCAN", "starting_structure": "a calculated one from the Materials Project"}, "measured": ["The measured highest Raman-active phonon that isn't an LO mode is 782 cm⁻¹, by Raman scattering (quoted by Tian et al., arXiv:1901.06784, 2019).", "A measured frequency includes anharmonicity, which a harmonic one leaves out, and a mode that the measurement doesn't see can lie higher."], "ground_state": {"method": "r²SCAN", "program": "dft", "energy_above_hull_meV_per_atom": 0, "magnetic_order": "none"}, "notes_on_the_results": {"notes": ["By symmetry, the optical modes are 2Ag + B1g + B2g + 2B3g, seen in Raman spectra alone; and B1u + B2u + B3u, seen in infrared spectra alone.", "The second strongest line, at 195 cm⁻¹, is 89% as strong as the strongest, so a small error could make them change places.", "The Born charges, as means over directions and each element's atoms, are 1.18 for Rb and −1.18 for O."]}, "run_times": {"this_property": ["r²SCAN DFPT Γ-point phonons, permittivity and Born charges with their ground state (4 atoms, 192 k-points, further k-points of its own for the field's response): 22 s on 4 vCPUs (Intel Xeon 6975P-C)."]}}